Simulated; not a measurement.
{"formula": "SrCaTeSe", "space_group": "R3m", "property": "point defect", "of": {"defect": "F on Te's site"}, "method": {"name": "HSE06 supercell at one k-point, with the atoms held where r²SCAN+rVV10 left them after a search in PBEsol, and corrected for its size", "program": "VASP 6.6.1, with our DFT code for the band gap and the permittivities, and pydefect 0.10.1 for the correction"}, "notes": ["Charges from +1 to −1 were calculated, in a supercell of 48 atoms whose images lie 11.8 Å apart. There, at one mean-value k-point, away from Γ, VASP relaxed eleven defect structures with PBEsol, and then, with r²SCAN+rVV10, the best at each charge that the defect held. A relaxation stops, often at its first step in the second functional, once it is predicted to gain under 4 meV more in the first or 8 meV in the second, and that gain is counted. One that runs out of steps may have up to 50 meV left. The size correction (after Kumagai and Oba) uses a static permittivity of 10.8 to 10.9 by axis.", "Only the nearest neighbours are listed, so longer bonds may be left out.", "The remaining notes are on the crystal's structure and ground state.", "The gap in r²SCAN+rVV10 is typically 20 to 30% too narrow, by our tests.", "With spin–orbit coupling a gap in r²SCAN+rVV10 is usually too narrow, so it needn't be nearer the real one than the gap without."], "caution": "Some of these results are doubtful; see the notes after them.", "values": {"host_band_gap_eV": 2.41, "stable_charges": [1, 0], "transition_levels": [{"charges": "+1/0", "above_valence_band_eV": 2.31, "below_conduction_band_eV": 0.11}]}, "structure": {"cell": {"a": 4.442, "c": 21.86}, "sites": [["Sr", "3a", 0, 0, 0], ["Ca", "3a", 0, 0, 0.4895], ["Te", "3a", 0, 0, 0.2401], ["Se", "3a", 0, 0, 0.7486]], "relaxed_in": "r²SCAN+rVV10", "starting_structure": "a calculated one from the Alexandria database"}, "ground_state": {"method": "r²SCAN+rVV10", "program": "our DFT code", "energy_above_hull_meV_per_atom": 42, "magnetic_order": "none"}, "notes_on_the_results": {"notes": ["VASP then ran HSE06 on three of the defect's structures and on the perfect cell, with the atoms held. Those are the states that were stable in r²SCAN or might become so, and the hybrid hasn't tested any other charge. The valence-band top is the perfect cell's highest level, moved by r²SCAN's step from its k-point to the true top, and the gap of 2.4 eV is HSE06's by our DFT code. These values leave out spin–orbit coupling, which narrows the ground state's gap by 0.24 eV.", "As the Fermi level rises through the gap, the defect's charge goes from +1 to 0. (+1/0) lies 2.31 eV above the valence-band top and 0.11 eV below the conduction-band bottom. No negative state was found to be stable in the gap.", "Counting from the valence-band top, the study from r²SCAN+rVV10's energies, in the same gap, has (+1/0) at 2.16 eV.", "At a charge of +1, it has 3 Sr at 2.47 Å, where Te had 3 Ca at 3.15 Å and 3 Sr at 3.28 Å (of which 3 Ca are now 4.34 Å away), and lies 1.4 Å off the site. At a charge of 0, with one unpaired electron and 63% of the atoms' spin on three Ca and one F, it has 3 Sr at 2.42 Å, where Te had 3 Ca at 3.15 Å and 3 Sr at 3.28 Å (of which 3 Ca are now 4.34 Å away), and lies 1.6 Å off the site.", "At a charge of −1 the extra electrons spread widely from each of the search's usual starting structures that settled in PBEsol, whose conduction band lies too low. So four distorted starting structures were relaxed again at a k-point where that band lies 0.27 eV higher. The lowest structure that kept those electrons localised was relaxed in r²SCAN+rVV10 at the usual k-point, and kept them there too.", "HSE06 often makes so wide a gap too narrow, by a few tenths of an eV or, in the widest, by over 2 eV, so levels may lie further from one edge or both than is given, and one just inside the true gap may be missed."], "on_the_method": {"known_error": "Twenty donors' levels were 0.13 eV from measured ones on average, but the eight deeper than 0.1 eV were 0.3 off and the worst 1.2."}}, "run_times": {"this_property": ["Our DFT code, r²SCAN single point, 2 runs (4 atoms): 6 s (108 k-points) and 10 s (338 k-points) on 4 vCPUs (AMD EPYC).", "Our DFT code, r²SCAN single point with band energies, 2 runs (4 atoms, 108 k-points): 8 s (bands at 8 k-points) and 13 s (bands at 69 k-points) on 4 vCPUs (AMD EPYC).", "Our DFT code, HSE06 single point (4 atoms, 108 k-points): 14 s on 16 vCPUs (AMD EPYC).", "Our DFT code, r²SCAN single point with band energies (4 atoms, 196 k-points, bands at 4 k-points): 7 s on 4 vCPUs (AMD EPYC).", "Our DFT code, r²SCAN DFPT Γ-point phonons, permittivity and Born charges with their ground state (4 atoms, 108 k-points, further k-points of its own for the field's response): 47 s on 4 vCPUs (AMD EPYC).", "pydefect, finite-size charge corrections, 13 runs: 1 to 3 s each on 4 vCPUs (AMD EPYC), summing to 26 s.", "Its runs, timed or not, include those on the perfect crystal, and the semilocal search for the defect's structures."]}}